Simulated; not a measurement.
{"formula": "LiTaO3", "space_group": "R3c", "property": "a dopant's or impurity's charge states, levels and formation energy", "of": {"defect": "Pt on Li's site"}, "series": ["Guests on Li's site in LiTaO3 (R3c)", "Pt on Li's site in different crystals"], "results": {"r²SCAN": {"method": {"name": "r²SCAN supercell at one k-point, searched from several starting structures in PBEsol, corrected for its size, and set against HSE06's band edges, with the energies of the states that are stable or nearly so from a larger supercell of 190 atoms", "program": "VASP 6.6.1 for the supercells and the alignment of the band edges, and our DFT code for the host's permittivities, gap in HSE06 and competing phases, with our own scripts for the search, the relaxations and the size correction", "known_error": "As it's run here, against 33 measured levels of 4d and 5d metals on a site (21 in Si or Ge), this method was 0.18 eV off on average, or 14% of the gap (35% at worst), and mostly too high, where guessing mid-gap is 26% off. Any that it didn't find in the gap (5) count as at its edge. That passed our mark. The tests of the method as it's run here weren't blind: the calculation, and our rules for which values count, were refined after results on those cases had been seen, though nothing was fitted to them. Formation energies were checked only for 8 interstitial 3d metals in Si, and were 0.43 eV (16%) from measured ones on average, and mostly too low.", "formation_energies": "They are VASP's, all lowered by 0.18 eV, which is our DFT code's difference from it on single points at a charge of +3, each with its own elements. That is because VASP's PAW files here are lighter. At a charge of +6 the shifted energy still lies about 0.12 eV above our DFT code's."}, "values": {"host_band_gap_in_HSE06_eV": 5.44, "stable_charges": [6, 5, 4, 3, 1, -1], "further_charges_may_be_stable": true, "transition_levels": [{"charges": "+6/+5", "above_valence_band_eV": 0.44, "below_conduction_band_eV": 5.0}, {"charges": "+5/+4", "above_valence_band_eV": 0.6, "below_conduction_band_eV": 4.84}, {"charges": "+4/+3", "above_valence_band_eV": 0.82, "below_conduction_band_eV": 4.62}, {"charges": "+3/+1", "above_valence_band_eV": 3.24, "below_conduction_band_eV": 2.2}, {"charges": "+1/-1", "above_valence_band_eV": 3.42, "below_conduction_band_eV": 2.02}], "formation_energy_with_fermi_level_at_valence_band_top_eV": {"+6": -8.58, "+5": -8.13, "+4": -7.53, "+3": -6.71, "+2": -3.45, "+1": -0.24, "0": 3.41, "-1": 6.59}, "formation_energy_with_fermi_level_in_mid_gap_eV": 1.44, "growth_for_these_energies": {"favours_the_defect": "most", "chemical_potentials_from_elements_at_0_K_eV": {"Pt": 0.0, "Li": -3.31}, "in_equilibrium_with": ["O₂ gas at 1000 K and 1 bar", "elemental Pt", "solid LiTa₃O₈ from the Materials Project"]}, "unpaired_electrons": {"+6": 3, "+5": 2, "+4": 1, "+3": 0, "+1": 0, "-1": 0}, "capture_of_a_carrier": {"charge_before": -1, "captures": "hole", "zero_phonon_line_eV": 3.19, "relaxation_energy_eV": 1.07, "mean_phonon_energy_meV": 50, "huang_rhys_factor": 21.6, "classical_barrier_to_nonradiative_capture_eV": 1.04, "emission_peak_if_radiative_eV": 2.12, "emission_width_at_300_K_eV": 0.63}}, "bader_charges": {"method": "Bader's partition of r²SCAN's density in our DFT code, on VASP's structures and spins, in units of e. They are usually much smaller than formal charges.", "by_the_cell's_charge": {"+6": {"guest": 2.0, "atom_that_it_replaces": 0.91, "nearest_neighbours": [{"element": "O", "count": 6, "mean_charge": -1.0, "in_the_perfect_crystal": -1.32}]}, "+5": {"guest": 1.91, "atom_that_it_replaces": 0.91, "nearest_neighbours": [{"element": "O", "count": 6, "mean_charge": -1.06, "in_the_perfect_crystal": -1.32}]}, "+4": {"guest": 1.79, "atom_that_it_replaces": 0.91, "nearest_neighbours": [{"element": "O", "count": 6, "mean_charge": -1.12, "in_the_perfect_crystal": -1.32}]}, "+3": {"guest": 1.6, "atom_that_it_replaces": 0.91, "nearest_neighbours": [{"element": "O", "count": 6, "mean_charge": -1.18, "in_the_perfect_crystal": -1.32}]}, "+1": {"guest": 0.89, "atom_that_it_replaces": 0.91, "nearest_neighbours": [{"element": "O", "count": 4, "mean_charge": -1.22, "in_the_perfect_crystal": -1.32}]}, "−1": {"guest": 0.13, "atom_that_it_replaces": 0.91, "nearest_neighbours": [{"element": "O", "count": 2, "mean_charge": -1.21, "in_the_perfect_crystal": -1.32}]}}}, "second_code": {"method": "Our DFT code repeated the stable states in r²SCAN as single points on VASP's structures and spins, with its own PAW files and its own energies of the elements. It then searched each for a lower electronic state, with the spin free and the atoms held. The structures, the band edges, any change in a larger supercell and any hydrogen-like estimate are taken from the first calculation, so those aren't checked.", "levels_above_valence_band": {"(+6/+5)": {"VASP_eV": 0.44, "dft_eV": 0.48, "difference_as_percent_of_the_gap": 0.7}, "(+5/+4)": {"VASP_eV": 0.6, "dft_eV": 0.64, "difference_as_percent_of_the_gap": 0.7}, "(+4/+3)": {"VASP_eV": 0.82, "dft_eV": 0.86, "difference_as_percent_of_the_gap": 0.8}, "(+3/+1)": {"VASP_eV": 3.24, "dft_eV": 3.26, "difference_as_percent_of_the_gap": 0.5}, "(+1/−1)": {"VASP_eV": 3.42, "dft_eV": 3.45, "difference_as_percent_of_the_gap": 0.6}}, "formation_energy_from_the_elements_in_mid_gap": {"VASP_eV": 4.93, "dft_eV": 4.75, "difference_as_percent": -3.6}, "search_by_charge": {"+6": "It found no state more than 0.05 eV lower.", "+5": "It found no state more than 0.05 eV lower.", "+4": "It found no state more than 0.05 eV lower.", "+3": "It found no state more than 0.05 eV lower.", "+1": "It found no state more than 0.05 eV lower.", "−1": "It found no state more than 0.05 eV lower."}}, "g0w0": {"method": "Our DFT code ran G₀W₀ from r²SCAN, without spin–orbit coupling, on the host's own cell, with a k-mesh of 3×3×3, and on the defect's closed shells, with the supercell's 80 sites and one k-point. A closed shell's quasiparticle gives the level with the atoms held, and our own code corrects that for the cell's size, taking its charge as a point. VASP's energy of the relaxation that follows is added where an electron leaves, and subtracted where one arrives. A level that takes several electrons at once is the mean of its steps. These levels weren't converged in the cell's size or checked against measurements, and a d or f level can depend strongly on the functional from which G₀W₀ starts.", "host's_gap_eV": 5.8, "levels": {"(+4/+3)": {"r²SCAN's_level_as_percent_of_HSE06's_gap": 15, "G₀W₀'s_level_above_its_valence_band_eV": 0.56, "as_percent_of_its_gap": 10, "steps": [{"from_charge": 3, "to_charge": 4, "G₀W₀'s_level_with_the_atoms_held_eV": -0.04, "r²SCAN's_relaxation_energy_eV": 0.65, "change_in_a_larger_supercell_eV": -0.06}]}, "(+3/+1)": {"r²SCAN's_level_as_percent_of_HSE06's_gap": 60, "G₀W₀'s_level_above_its_valence_band_eV": 3.3, "as_percent_of_its_gap": 57, "steps": [{"from_charge": 3, "to_charge": 2, "G₀W₀'s_level_with_the_atoms_held_eV": 4.56, "r²SCAN's_relaxation_energy_eV": 1.22, "change_in_a_larger_supercell_eV": 0.02}, {"from_charge": 1, "to_charge": 2, "G₀W₀'s_level_with_the_atoms_held_eV": 1.78, "r²SCAN's_relaxation_energy_eV": 1.43, "change_in_a_larger_supercell_eV": 0.03}]}, "(+1/−1)": {"r²SCAN's_level_as_percent_of_HSE06's_gap": 63, "G₀W₀'s_level_above_its_valence_band_eV": 3.55, "as_percent_of_its_gap": 61, "steps": [{"from_charge": 1, "to_charge": 0, "G₀W₀'s_level_with_the_atoms_held_eV": 5.16, "r²SCAN's_relaxation_energy_eV": 1.29, "change_in_a_larger_supercell_eV": -0.03}, {"from_charge": -1, "to_charge": 0, "G₀W₀'s_level_with_the_atoms_held_eV": 2.21, "r²SCAN's_relaxation_energy_eV": 1.07, "change_in_a_larger_supercell_eV": -0.03}]}}}}, "HSE06": {"method": {"name": "HSE06 supercell at one k-point, with the atoms relaxed from where r²SCAN left them after a search in PBEsol, and corrected for its size, with r²SCAN's changes of energy in a larger supercell of 190 atoms", "program": "Our DFT code, after the semilocal runs in VASP 6.6.1, with our own scripts for the search, the relaxations and the size correction", "known_error": "As it's run here, against 33 measured levels of 4d and 5d metals on a site (21 in Si or Ge), this method was 0.12 eV off on average, or 10% of the gap (32% at worst), and mostly too high, where guessing mid-gap is 26% off. Any that it didn't find in the gap (6) count as at its edge. That passed our mark. The tests of the method as it's run here weren't blind: the calculation, and our rules for which values count, were refined after results on those cases had been seen, though nothing was fitted to them."}, "values": {"host_band_gap_eV": 5.43, "stable_charges": [6, 5, 4, 3, 1, -1], "further_charges_may_be_stable": true, "transition_levels": [{"charges": "+6/+5", "above_valence_band_eV": 0.2, "below_conduction_band_eV": 5.23}, {"charges": "+5/+4", "above_valence_band_eV": 0.38, "below_conduction_band_eV": 5.05}, {"charges": "+4/+3", "above_valence_band_eV": 0.62, "below_conduction_band_eV": 4.8}, {"charges": "+3/+1", "above_valence_band_eV": 3.24, "below_conduction_band_eV": 2.18}, {"charges": "+1/-1", "above_valence_band_eV": 3.54, "below_conduction_band_eV": 1.89}]}}, "DD-RSH-CAM": {"method": {"name": "DD-RSH-CAM supercell at one k-point, with the atoms relaxed from where r²SCAN left them after a search in PBEsol, and corrected for its size, with r²SCAN's changes of energy in a larger supercell of 190 atoms", "program": "Our DFT code, after the semilocal runs in VASP 6.6.1, with our own scripts for the search, the relaxations and the size correction", "known_error": "As it's run here, against 31 measured levels of 4d and 5d metals on a site (21 in Si or Ge), this method was 0.17 eV off on average, or 13% of the gap (32% at worst), and mostly too high, where guessing mid-gap is 25% off. Any that it didn't find in the gap (6) count as at its edge. That passed our mark. It gave no value for 2 more. The tests of the method as it's run here weren't blind: the calculation, and our rules for which values count, were refined after results on those cases had been seen, though nothing was fitted to them."}, "values": {"host_band_gap_eV": 6.54, "stable_charges": [6, 5, 4, 3, 2, 1, -1], "further_charges_may_be_stable": true, "transition_levels": [{"charges": "+6/+5", "above_valence_band_eV": 1.21, "below_conduction_band_eV": 5.33}, {"charges": "+5/+4", "above_valence_band_eV": 1.22, "below_conduction_band_eV": 5.33}, {"charges": "+4/+3", "above_valence_band_eV": 1.32, "below_conduction_band_eV": 5.22}, {"charges": "+3/+2", "above_valence_band_eV": 3.9, "below_conduction_band_eV": 2.64}, {"charges": "+2/+1", "above_valence_band_eV": 3.94, "below_conduction_band_eV": 2.6}, {"charges": "+1/-1", "above_valence_band_eV": 4.33, "below_conduction_band_eV": 2.21}], "capture_of_a_carrier": {"charge_before": 2, "captures": "hole", "zero_phonon_line_eV": 3.9, "relaxation_energy_eV": 1.92, "mean_phonon_energy_meV": 56, "huang_rhys_factor": 34.2, "classical_barrier_to_nonradiative_capture_eV": 0.51, "emission_peak_if_radiative_eV": 1.97, "emission_width_at_300_K_eV": 0.87}}}}, "agreement": "The functionals r²SCAN, HSE06 and DD-RSH-CAM agree that this defect can turn positive (a donor level) or negative (an acceptor level), but not on its charges: in r²SCAN and HSE06 it is stable at a charge of +6, +5, +4, +3, +1 and −1; in DD-RSH-CAM at +6, +5, +4, +3, +2, +1 and −1. A level counts here however deep it is, and needn't dope the crystal. Further charges may be stable in each. Of the levels that can be compared, (+6/+5) differs most: r²SCAN, HSE06 and DD-RSH-CAM put it 8%, 4% and 19% of the way up their gaps, and differ by 15% of the gap. These results aren't independent: the hybrids start from r²SCAN's structures and spins, or from each other's, and try no other charge, and r²SCAN takes HSE06's band edges.", "formation_energy_from_the_elements_in_mid_gap": {"about": "The guest comes from its element at 0 K, and any atom that it replaces returns to its own, so no compound limits their chemical potentials. The Fermi level is in the middle of HSE06's gap, and each method has its own lowest charge there. The elements have r²SCAN's structures and magnetic orders in each method, but for weak moments and moves worth under 0.05 eV, and any change that r²SCAN found in a larger supercell is added in each. Unless it's noted otherwise, the r²SCAN and rev-vdW-DF2 values are VASP's, shifted by our DFT code's difference from it on single points in r²SCAN. The HSE06 value comes from the same code and supercells as its levels, with no dispersion forces. The rev-vdW-DF2 value comes from single points in VASP on r²SCAN's structures and spins, at each charge within 0.5 eV of the lowest in r²SCAN. HSE06's and rev-vdW-DF2's formation energies haven't been checked against measurements. HSE06's value rests on elemental Pt, and a hybrid is poorly suited to a metal with partly filled d bands.", "r²SCAN": {"program": "VASP, shifted towards our DFT code", "charge": 3, "energy_eV": 4.75}, "HSE06": {"program": "our DFT code", "charge": 3, "energy_eV": 4.47, "by_charge_with_fermi_level_at_valence_band_top_eV": {"+6": -4.87, "+5": -4.67, "+4": -4.29, "+3": -3.67, "+1": 2.81, "−1": 9.9}}, "rev-vdW-DF2": {"program": "VASP, shifted towards our DFT code", "charge": 3, "energy_eV": 4.84}, "agreement": {"on_the_sign": "they agree", "spread_eV": 0.37, "spread_as_percent_of_the_mean_size": 8}}, "explaining_quantities": {"about": "These are for the first supercell, and the charges that came out stable, except those whose energy is only an estimate. Each functional relaxes from the last one's structure, and stops once it's predicted to gain under 8 meV more (16 in r²SCAN, after its first step), so distances may be a few hundredths of an Å off its own minimum, or still the last one's. One k-point can split bonds that should be equal, by as much as 6% for a soft centre in a narrow gap, and so a splitting of that size doesn't show a real distortion. A guest's move off its site may be false too. Orbitals are Kohn–Sham ones at the supercell's one k-point, which misses the band edges, and count from that functional's own valence-band top with no correction for the cell's charge, so they aren't transition levels. The nearest atoms needn't all be bonded.", "host_band_edges_on_r²SCAN's_structure_with_the_mean_potentials_aligned": {"r²SCAN": {"valence_band_top_eV": 0.0, "conduction_band_bottom_eV": 4.33}, "HSE06": {"valence_band_top_eV": -0.72, "conduction_band_bottom_eV": 4.71}}, "host_static_permittivity_in_r²SCAN_principal_values": [34.2, 39.5, 39.5], "r²SCAN": {"moments_and_shares": "within VASP's atomic spheres", "nearest_atoms_of_the_replaced_atom_Å": {"O": [2.03, 2.03, 2.03, 2.27, 2.28, 2.28]}, "by_charge": {"+6": {"nearest_atoms_Å": {"O": [1.93, 1.93, 1.94, 1.97, 1.98, 1.98]}, "guest_off_its_site_Å": 0.3, "largest_move_of_a_host_atom_Å": 0.23, "the_cell's_moment_μB": 3, "moment_on_the_guest_μB": 0.65, "highest_filled_orbital": {"eV": -0.06, "percent_on_the_guest": 0}, "lowest_empty_orbital": {"eV": 0.34, "percent_on_the_guest": 26}}, "+5": {"nearest_atoms_Å": {"O": [1.92, 1.96, 1.97, 1.99, 2.0, 2.01]}, "guest_off_its_site_Å": 0.28, "largest_move_of_a_host_atom_Å": 0.22, "the_cell's_moment_μB": 2, "moment_on_the_guest_μB": 0.54, "highest_filled_orbital": {"eV": 0.15, "percent_on_the_guest": 24}, "lowest_empty_orbital": {"eV": 0.37, "percent_on_the_guest": 31}}, "+4": {"nearest_atoms_Å": {"O": [1.95, 1.98, 2.0, 2.0, 2.02, 2.05]}, "guest_off_its_site_Å": 0.26, "largest_move_of_a_host_atom_Å": 0.18, "the_cell's_moment_μB": 1, "moment_on_the_guest_μB": 0.34, "highest_filled_orbital": {"eV": 0.17, "percent_on_the_guest": 31}, "lowest_empty_orbital": {"eV": 0.51, "percent_on_the_guest": 39}}, "+3": {"nearest_atoms_Å": {"O": [2.01, 2.02, 2.02, 2.05, 2.05, 2.05]}, "guest_off_its_site_Å": 0.28, "largest_move_of_a_host_atom_Å": 0.16, "the_cell's_moment_μB": 0, "highest_filled_orbital": {"eV": 0.32, "percent_on_the_guest": 39}, "lowest_empty_orbital": {"eV": 3.34, "percent_on_the_guest": 50}}, "+1": {"nearest_atoms_Å": {"O": [2.04, 2.04, 2.06, 2.07, 2.54, 2.63]}, "guest_off_its_site_Å": 0.26, "largest_move_of_a_host_atom_Å": 0.6, "the_cell's_moment_μB": 0, "highest_filled_orbital": {"eV": 1.88, "percent_on_the_guest": 61}, "lowest_empty_orbital": {"eV": 3.79, "percent_on_the_guest": 48}}, "-1": {"nearest_atoms_Å": {"O": [2.01, 2.02, 2.55, 2.79], "Ta": [2.57, 2.73]}, "guest_off_its_site_Å": 0.88, "largest_move_of_a_host_atom_Å": 0.42, "the_cell's_moment_μB": 0, "highest_filled_orbital": {"eV": 2.02, "percent_on_the_guest": 66}, "lowest_empty_orbital": {"eV": 4.42, "percent_on_the_guest": 2}}}}, "HSE06": {"moments_and_shares": "Hirshfeld's and Voronoi's, in our DFT code", "nearest_atoms_of_the_replaced_atom_Å": {"O": [2.04, 2.04, 2.05, 2.28, 2.28, 2.29]}, "by_charge": {"+6": {"nearest_atoms_Å": {"O": [1.92, 1.92, 1.92, 1.95, 1.96, 1.96]}, "guest_off_its_site_Å": 0.34, "largest_move_of_a_host_atom_Å": 0.27, "the_cell's_moment_μB": 3, "moment_on_the_guest_μB": 0.6, "highest_filled_orbital": {"eV": -0.06, "percent_on_the_guest": 0}, "lowest_empty_orbital": {"eV": 1.57, "percent_on_the_guest": 18}}, "+5": {"nearest_atoms_Å": {"O": [1.9, 1.93, 1.95, 1.97, 1.97, 2.0]}, "guest_off_its_site_Å": 0.31, "largest_move_of_a_host_atom_Å": 0.27, "the_cell's_moment_μB": 2, "moment_on_the_guest_μB": 0.5, "highest_filled_orbital": {"eV": 0.09, "percent_on_the_guest": 15}, "lowest_empty_orbital": {"eV": 1.61, "percent_on_the_guest": 22}}, "+4": {"nearest_atoms_Å": {"O": [1.92, 1.97, 1.97, 1.99, 2.0, 2.03]}, "guest_off_its_site_Å": 0.3, "largest_move_of_a_host_atom_Å": 0.24, "the_cell's_moment_μB": 1, "moment_on_the_guest_μB": 0.33, "highest_filled_orbital": {"eV": 0.14, "percent_on_the_guest": 22}, "lowest_empty_orbital": {"eV": 1.74, "percent_on_the_guest": 30}}, "+3": {"nearest_atoms_Å": {"O": [1.99, 1.99, 1.99, 2.04, 2.04, 2.04]}, "guest_off_its_site_Å": 0.31, "largest_move_of_a_host_atom_Å": 0.17, "the_cell's_moment_μB": 0, "highest_filled_orbital": {"eV": 0.29, "percent_on_the_guest": 30}, "lowest_empty_orbital": {"eV": 4.79, "percent_on_the_guest": 36}}, "+1": {"nearest_atoms_Å": {"O": [2.04, 2.04, 2.04, 2.04, 2.56, 2.61]}, "guest_off_its_site_Å": 0.27, "largest_move_of_a_host_atom_Å": 0.58, "the_cell's_moment_μB": 0, "highest_filled_orbital": {"eV": 1.99, "percent_on_the_guest": 53}, "lowest_empty_orbital": {"eV": 5.23, "percent_on_the_guest": 28}}, "-1": {"nearest_atoms_Å": {"O": [1.99, 2.01, 2.57, 2.78], "Ta": [2.58, 2.72]}, "guest_off_its_site_Å": 0.84, "largest_move_of_a_host_atom_Å": 0.38, "the_cell's_moment_μB": 0, "highest_filled_orbital": {"eV": 2.31, "percent_on_the_guest": 56}, "lowest_empty_orbital": {"eV": 5.56, "percent_on_the_guest": 1}}}}, "DD-RSH-CAM": {"moments_and_shares": "Hirshfeld's and Voronoi's, in our DFT code", "nearest_atoms_of_the_replaced_atom_Å": {"O": [2.06, 2.06, 2.06, 2.28, 2.29, 2.3]}, "by_charge": {"+6": {"nearest_atoms_Å": {"O": [1.94, 1.94, 1.94, 1.95, 1.95, 1.95]}, "guest_off_its_site_Å": 0.39, "largest_move_of_a_host_atom_Å": 0.27, "the_cell's_moment_μB": 3, "moment_on_the_guest_μB": 0.29, "highest_filled_orbital": {"eV": -0.03, "percent_on_the_guest": 1}, "lowest_empty_orbital": {"eV": 3.59, "percent_on_the_guest": 9}}, "+5": {"nearest_atoms_Å": {"O": [1.94, 1.95, 1.95, 1.96, 1.97, 2.01]}, "guest_off_its_site_Å": 0.36, "largest_move_of_a_host_atom_Å": 0.3, "the_cell's_moment_μB": 2, "moment_on_the_guest_μB": 0.22, "highest_filled_orbital": {"eV": 0.08, "percent_on_the_guest": 14}, "lowest_empty_orbital": {"eV": 3.54, "percent_on_the_guest": 10}}, "+4": {"nearest_atoms_Å": {"O": [1.95, 1.95, 1.97, 1.97, 2.02, 2.02]}, "guest_off_its_site_Å": 0.34, "largest_move_of_a_host_atom_Å": 0.28, "the_cell's_moment_μB": 1, "moment_on_the_guest_μB": 0.13, "highest_filled_orbital": {"eV": 0.12, "percent_on_the_guest": 20}, "lowest_empty_orbital": {"eV": 3.58, "percent_on_the_guest": 12}}, "+3": {"nearest_atoms_Å": {"O": [1.97, 1.97, 1.97, 2.04, 2.04, 2.04]}, "guest_off_its_site_Å": 0.33, "largest_move_of_a_host_atom_Å": 0.17, "the_cell's_moment_μB": 0, "highest_filled_orbital": {"eV": 0.21, "percent_on_the_guest": 26}, "lowest_empty_orbital": {"eV": 6.06, "percent_on_the_guest": 31}}, "+2": {"nearest_atoms_Å": {"O": [2.01, 2.02, 2.05, 2.07, 2.25, 2.31]}, "guest_off_its_site_Å": 0.27, "largest_move_of_a_host_atom_Å": 0.17, "the_cell's_moment_μB": 1, "moment_on_the_guest_μB": 0.64, "highest_filled_orbital": {"eV": 1.8, "percent_on_the_guest": 42}, "lowest_empty_orbital": {"eV": 5.92, "percent_on_the_guest": 50}}, "+1": {"nearest_atoms_Å": {"O": [2.04, 2.05, 2.05, 2.05, 2.58, 2.6]}, "guest_off_its_site_Å": 0.26, "largest_move_of_a_host_atom_Å": 0.55, "the_cell's_moment_μB": 0, "highest_filled_orbital": {"eV": 2.12, "percent_on_the_guest": 54}, "lowest_empty_orbital": {"eV": 6.46, "percent_on_the_guest": 22}}, "-1": {"nearest_atoms_Å": {"O": [2.0, 2.0, 2.63, 2.79], "Ta": [2.58, 2.71]}, "guest_off_its_site_Å": 0.84, "largest_move_of_a_host_atom_Å": 0.35, "the_cell's_moment_μB": 0, "highest_filled_orbital": {"eV": 2.63, "percent_on_the_guest": 56}, "lowest_empty_orbital": {"eV": 6.69, "percent_on_the_guest": 1}}}}}, "structure": {"host": {"relaxed_in": "r²SCAN", "relaxed_by": "our DFT code", "cell": {"a": 5.137, "c": 13.801}, "sites": [["Li", "6a", 0, 0, 0], ["Ta", "6a", 0, 0, 0.2171], ["O", "18b", 0.0471, 0.3436, 0.286]], "starting_structure": "a measured one from the Crystallography Open Database"}, "defect_in_r²SCAN": {"supercell_vectors_Å": [[5.137, -8.898, 0.0], [-5.137, -8.898, 0.0], [-5.137, -2.966, -9.201]], "the_16_nearest_atoms_from_the_guest_by_charge_Å": {"+6": [["O", 1.7, 0.0, -0.91], ["O", -0.85, 1.48, -0.9], ["O", -0.86, -1.48, -0.91], ["O", 0.62, -1.37, 1.27], ["O", 0.88, 1.22, 1.28], ["O", -1.5, 0.16, 1.28], ["Ta", 0.0, 0.01, 2.91], ["Ta", -0.03, -3.17, 0.36], ["Ta", 2.76, 1.57, 0.37], ["Ta", -2.74, 1.61, 0.37], ["O", 1.5, -2.73, -0.94], ["O", -3.11, 0.08, -0.94], ["O", 1.62, 2.67, -0.94], ["Li", 2.62, -1.5, 1.93], ["Li", 0.0, 3.03, 1.92], ["Li", -2.61, -1.51, 1.95]], "+5": [["O", -0.85, 1.47, -0.9], ["O", 1.74, -0.01, -0.91], ["O", 0.62, -1.37, 1.27], ["O", 0.89, 1.22, 1.29], ["O", -0.87, -1.56, -0.9], ["O", -1.52, 0.13, 1.31], ["Ta", -0.01, 0.0, 2.91], ["Ta", -0.04, -3.16, 0.35], ["Ta", -2.73, 1.58, 0.39], ["Ta", 2.76, 1.54, 0.38], ["O", 1.64, 2.68, -0.93], ["O", -3.15, 0.09, -0.94], ["O", 1.54, -2.78, -0.93], ["Li", 2.61, -1.51, 1.95], ["Li", -2.61, -1.53, 1.94], ["Li", 0.0, 3.02, 1.97]], "+4": [["O", -0.86, 1.51, -0.89], ["O", 0.89, 1.22, 1.29], ["O", 0.66, -1.38, 1.29], ["O", -0.86, -1.57, -0.9], ["O", -1.53, 0.12, 1.32], ["O", 1.83, 0.01, -0.92], ["Ta", 0.0, -0.02, 2.9], ["Ta", -2.7, 1.57, 0.4], ["Ta", 2.75, 1.51, 0.37], ["Ta", -0.02, -3.14, 0.38], ["O", -3.16, 0.08, -0.93], ["O", 1.67, 2.72, -0.91], ["O", 1.55, -2.82, -0.92], ["Ta", -2.64, -1.48, -1.94], ["Li", -2.59, -1.54, 1.98], ["Li", 0.01, 3.0, 1.99]], "+3": [["O", 0.65, -1.39, 1.3], ["O", 0.88, 1.27, 1.3], ["O", -1.54, 0.13, 1.31], ["O", -0.93, 1.57, -0.92], ["O", -0.9, -1.59, -0.92], ["O", 1.83, 0.02, -0.93], ["Ta", 0.0, 0.0, 2.86], ["Ta", 2.71, 1.53, 0.37], ["Ta", -2.68, 1.58, 0.37], ["Ta", -0.04, -3.11, 0.36], ["O", -3.2, 0.08, -0.95], ["O", 1.53, -2.81, -0.94], ["O", 1.67, 2.74, -0.94], ["Ta", 0.05, 3.01, -1.93], ["Ta", -2.64, -1.46, -1.93], ["Ta", 2.58, -1.56, -1.94]], "+1": [["O", -0.92, 1.57, -0.92], ["O", -0.82, -1.64, -0.9], ["O", 0.74, -1.41, 1.32], ["O", 0.92, 1.28, 1.34], ["O", 2.33, 0.05, -1.01], ["O", -1.81, 0.19, 1.9], ["Ta", 0.02, -0.06, 2.83], ["Ta", -2.48, 1.37, 0.55], ["Ta", 2.7, 1.45, 0.41], ["Ta", 0.09, -3.1, 0.4], ["O", -3.1, -0.01, -0.84], ["O", 1.75, 2.71, -0.9], ["O", 1.67, -2.81, -0.89], ["Ta", -2.54, -1.53, -1.89], ["Ta", 0.13, 2.96, -1.89], ["O", -1.55, -0.24, -3.18]], "-1": [["O", 1.86, 0.75, -0.18], ["O", -1.53, -1.32, 0.09], ["O", -1.4, 2.13, -0.02], ["Ta", 2.11, -1.09, -0.98], ["Ta", -0.27, -2.4, 1.28], ["O", 0.67, -1.01, -2.51], ["O", 0.35, -1.11, 2.56], ["O", 1.29, -2.59, -0.04], ["O", 0.29, 1.98, -2.31], ["O", 0.61, 1.79, 2.42], ["O", -1.95, 0.6, 2.34], ["O", -2.07, 0.23, -2.35], ["Li", -0.4, -2.6, -1.77], ["Ta", 2.19, 1.99, 1.37], ["Ta", -0.38, 0.43, -3.23], ["Ta", -3.1, -1.02, -1.05]]}}}, "notes": {"on all the methods": ["Charges from +6 to −1 were calculated, in a supercell of 80 atoms whose images lie 10.3 Å apart. There, at one mean-value k-point, away from Γ, VASP relaxed 165 defect structures with PBEsol, and then, with r²SCAN, the best at each charge that the defect held. A relaxation stops, often at its first step in the second functional, once it is predicted to gain under 4 meV more in the first or 8 meV in the second (16 after its first step), and that gain is counted. One that runs out of steps may have up to 50 meV left. The size correction (after Kumagai and Oba) uses a static permittivity of 34 to 39 by axis. Of the structures in PBEsol, 88 began from random distortions, at charges of +6, +5, +4, +3, +2, +1, 0 and −1. Where PBEsol left other forms near the best there, the lowest few were relaxed in r²SCAN too. Last, 14 in PBEsol began from the best structure of a nearby charge. That stage found no clearly lower state that is counted. Since the first supercell's size can decide between close structures, three more of them, at charges of +6, +5 and +4, were relaxed in r²SCAN in a larger one too. For the charge +6 such a structure lies 0.31 eV (6% of HSE06's gap) below the earlier choice there, and 0.24 eV above it in the first supercell. It takes that one's place in both cells. For the charge +5 such a structure lies 0.46 eV (9% of HSE06's gap) below the earlier choice there, and 0.05 eV above it in the first supercell. It takes that one's place in both cells. For the charge +4 such a structure lies 0.35 eV (7% of HSE06's gap) below the earlier choice there, and about level with it in the first supercell. It takes that one's place in both cells. A structure that was replaced didn't go on to the hybrids, in which it could be the lower.", "Only the nearest neighbours are listed, so longer bonds may be left out.", "Every value leaves out spin–orbit coupling, which in r²SCAN narrows the host's gap by 0.12 eV (3%). It is strong in the 5d shell of Pt, so any level or spin that involves that shell is less sure.", "The host was relaxed with its symmetry kept. On a coarser k-mesh that both codes took, VASP's gap with the supercell's PAW files differs from our DFT code's in HSE06 by −0.098 eV (−1.8%), and in DD-RSH-CAM by −0.198 eV (−3.0%). The conduction-band bottom is set by our DFT code's gap, so depths below it from VASP's cells would change by as much against VASP's own.", "DD-RSH-CAM's share of exact exchange comes from the electronic permittivity in r²SCAN, and wasn't made self-consistent. Fitted to the screening in the random-phase approximation on r²SCAN's bands, its inverse range is 1.42 Å⁻¹.", "The search can still miss a lower structure. In 91 settled defects of a random sample, twelve further random starting structures at each charge that they held lowered the least energy at some Fermi level by over 0.1 eV in 11, in r²SCAN's first supercell. The median of those falls was 0.4 eV (17% of the gap), and the largest 1.9 eV. Counting unstable charges too, 27 of 424 states fell by over 0.1 eV. This record's values include no such further random structures.", "To scale any error here, 0.1 eV is 1.8% of this crystal's gap in HSE06. The tests and other runs of ours that the methods' notes cite mostly used earlier builds of the programs."], "on r²SCAN": ["Aligned by the mean electrostatic potential, HSE06's valence-band top lies 0.72 eV below r²SCAN's, and its conduction-band bottom 0.38 eV above r²SCAN's, whose gap is 4.33 eV with the supercell's settings. Unless it is said below, a deep level stays put while those edges move, so its depth changes by that edge's shift.", "With r²SCAN, VASP also relaxed the states that are stable or nearly so in a larger supercell, of 190 atoms whose images lie 13.7 Å apart, and corrected them likewise. That changed their energies by +0.19 eV at +6, +0.11 eV at +5, +0.02 eV at +4, −0.03 eV at +3, −0.02 eV at +2, +0.01 eV at +1, −0.02 eV at 0 and −0.04 eV at −1. The results include those changes, while the structures and the relaxation that follows a capture are the first cell's. Any other charge takes the change of the nearest one that was repeated, or of that one's earlier structure where the larger cell chose another. Counting from the valence-band top, and with the structures that the larger cell chose, the first cell alone gave (+6/+5) at 0.53 eV; (+5/+4) at 0.69 eV; (+4/+3) at 0.88 eV; (+3/+1) at 3.21 eV; (+1/−1) at 3.45 eV.", "The level (+3/+1) takes more than one electron at once, but there the charge +2 lies 0.02 eV higher, so near that a negative U isn't shown. The level (+1/−1) takes more than one electron at once (negative U), and there the charge 0 lies 0.23 eV higher.", "At a charge of +3, it has 6 O at 2.01 to 2.05 Å, where Li had 6 O at 2.04 to 2.28 Å, and lies 0.3 Å off the site. At a charge of +4, with one unpaired electron and 65% of the atoms' spin on one Pt and one O, it has 6 O at 1.95 to 2.05 Å, where Li had 6 O at 2.04 to 2.28 Å, and lies 0.3 Å off the site. At a charge of +1, it has 4 O at 2.04 to 2.07 Å, where Li had 6 O at 2.04 to 2.28 Å (of which 2 O are now 2.54 to 2.63 Å away), and lies 0.3 Å off the site. At a charge of +5, with two unpaired electrons and 64% of the atoms' spin on one Pt and two O, it has 6 O at 1.92 to 2.01 Å, where Li had 6 O at 2.04 to 2.28 Å, and lies 0.3 Å off the site. At a charge of +6, with three unpaired electrons and 63% of the atoms' spin on one Pt and three O, it has 6 O at 1.93 to 1.98 Å, where Li had 6 O at 2.04 to 2.28 Å, and lies 0.3 Å off the site.", "At a charge of −1 the defect can capture a hole from the valence-band top, which frees 3.19 eV. The atoms then move, by 3.6 amu^½ Å in mass-weighted distance, and give 1.07 eV to phonons, so the emission peaks at 2.12 eV. Of that relaxation, 0.36 eV is the correction for the cell's size, mostly for the ions' polarisation beyond it. The motion and its forces are only those within the cell. By the forces that set off that motion, the phonons' mean energy is 50 meV, and so the Huang–Rhys factor is 22. That makes the band 0.54 eV wide at half its height in the cold, and 0.63 eV at 300 K. The two states' parabolas cross 1.0 eV up, which is the classical barrier to capture without light. Any error in HSE06's gap passes into these energies. This capture is at the level (0/−1), 3.19 eV above the valence-band top and 2.25 eV below the conduction-band bottom. That isn't among the levels above, since the state at a charge of 0 misses being stable by 0.23 eV where it comes nearest. In that state, with one unpaired electron and 69% of the atoms' spin on one Pt, it has 3 O at 2.02 to 2.41 Å, where Li had 6 O at 2.04 to 2.28 Å (of which 3 O are now 2.58 to 3.03 Å away), and lies 0.8 Å off the site. Stiff modes rule the phonons' mean energy, so the Huang–Rhys factor is a lower bound. This isn't the light of a transition within Pt's own d or f shells, which wasn't calculated. The hole is taken from its band's edge, though by this method it first traps itself in this crystal, by 0.79 eV, which would lower the zero-phonon line by as much. In our tests of an earlier version of this method in GaN, emission peaks were 0.15 to 0.9 eV too low, or 4 to 26% of its gap.", "Where Pt has a partly filled d or f shell, its levels are less sure, since r²SCAN misplaces such a shell. At a charge of +6 the correction for the cell's size is 2.8 eV. It takes the charge as a point, and hasn't been tested here at so high a charge, so what rests on that state is less sure than usual. The search stops at a charge of +6, though the defect may have more electrons to lose. So a level may be missing, and the formation energy too high where the Fermi level is low. Runs beyond it were made, but some didn't settle or moved atoms too far out for this cell.", "O₂ is taken as no richer than at 1000 K and 1 bar, and all else is at 0 K. With the Fermi level less than 2.24 eV above the valence-band top its energy is below zero, so it would form until it had pushed the Fermi level back.", "The size correction reaches 2.8 eV in the first supercell, so the energy at a charge of +6, +5 and +4 is less sure. The level (+6/+5) lies inside r²SCAN's own valence band, and would leave the gap if it moved with that edge to HSE06's. The level (+5/+4) lies inside r²SCAN's own valence band, and would leave the gap if it moved with that edge to HSE06's. By this method, the last hole at a charge of +6, +5 and +4 is bound hardly more deeply, if at all, than one that traps itself in the perfect crystal, which gains 0.79 eV with its self-interaction avoided. So it may belong or pass to the host, and those charges may not be stable. The charges +5 and +4 are stable by 0.11 eV at most, which is within this method's error, so they may not all be stable. Its structure at a charge of −1 isn't described here, and may differ by bonds that are broken or made. In such a compound of Ta, HSE06's gap may be too wide as well as too narrow, and the levels' depths err with it. The edges' error also passes into the formation energies of charged states, and of those with a shallow or localised carrier.", "The chemical potentials rest on energies at 0 K in r²SCAN, by our DFT code, of the elements, the host and any competing phases, each relaxed within its symmetry and searched for lower magnetic states in small cells. Those phases were picked from lists of known and predicted crystals by earlier calculations and learned potentials' estimates, so one may have been missed. Unmeasured cells that seem to be only the host with a little of the guest weren't counted."], "on HSE06": ["Our DFT code then relaxed the perfect cell and eight of the defect's structures in HSE06, on the same lattice. The perfect cell's atoms moved by up to 0.02 Å, which gained 0.08 eV, and the defect's structures were given the same moves beforehand. The valence-band top and the gap of 5.43 eV are HSE06's by our DFT code for the crystal's own cell, whose atoms were relaxed likewise, but on a k-mesh and with its symmetry kept. That narrowed the gap by 0.01 eV.", "At each structure's end our DFT code searched for a lower electronic state, with the net spin free. The atoms were held in that search, so it can miss a state that is lower only once they have moved. For the states that count it found none more than 0.03 eV lower.", "With r²SCAN, VASP also relaxed the states that are stable or nearly so in a larger supercell, of 190 atoms whose images lie 13.7 Å apart, and corrected them likewise. That changed their energies by +0.19 eV at +6, +0.11 eV at +5, +0.02 eV at +4, −0.03 eV at +3, −0.02 eV at +2, +0.01 eV at +1, −0.02 eV at 0 and −0.04 eV at −1. HSE06 wasn't run in that cell, and its energies at those charges are given the same changes. Any other charge takes the change of the nearest one that was repeated, or of that one's earlier structure where the larger cell chose another.", "As the Fermi level rises through the gap, the defect's charge goes from +6 to +5, then +4, then +3, then +1, then −1. (+6/+5) lies 0.20 eV above the valence-band top and 5.23 eV below the conduction-band bottom. (+5/+4) lies 0.38 eV above the valence-band top and 5.05 eV below the conduction-band bottom. (+4/+3) lies 0.62 eV above the valence-band top and 4.80 eV below the conduction-band bottom. (+3/+1) lies 3.24 eV above the valence-band top and 2.18 eV below the conduction-band bottom. It takes more than one electron at once, but there the charge +2 lies 0.07 eV higher, so near that a negative U isn't shown. (+1/−1) lies 3.54 eV above the valence-band top and 1.89 eV below the conduction-band bottom. It takes more than one electron at once (negative U), and there the charge 0 lies 0.24 eV higher.", "Counting from the valence-band top, the study from r²SCAN's energies, in HSE06's gap of 5.44 eV on r²SCAN's structure, has (+6/+5) at 0.44 eV; (+5/+4) at 0.60 eV; (+4/+3) at 0.82 eV; (+3/+1) at 3.24 eV; (+1/−1) at 3.42 eV.", "At a charge of +3, it has 6 O at 1.99 to 2.04 Å, where Li had 6 O at 2.05 to 2.29 Å, and lies 0.3 Å off the site. At a charge of +4, with one unpaired electron and 79% of the atoms' spin on one O and one Pt, it has 6 O at 1.92 to 2.03 Å, where Li had 6 O at 2.05 to 2.29 Å, and lies 0.3 Å off the site. At a charge of +5, with two unpaired electrons and 81% of the atoms' spin on two O and one Pt, it has 6 O at 1.90 to 2.00 Å, where Li had 6 O at 2.05 to 2.29 Å, and lies 0.3 Å off the site. At a charge of +1, it has 4 O at 2.04 Å, where Li had 6 O at 2.05 to 2.29 Å (of which 2 O are now 2.56 to 2.61 Å away), and lies 0.3 Å off the site. At a charge of +6, with three unpaired electrons and 81% of the atoms' spin on three O and one Pt, it has 6 O at 1.92 to 1.96 Å, where Li had 6 O at 2.05 to 2.29 Å, and lies 0.3 Å off the site.", "The defect's own relaxation in HSE06 gained 0.18 eV at +6, 0.19 eV at +5, 0.13 eV at +4, 0.07 eV at +3, 0.04 eV at +2, 0.03 eV at +1, 0.04 eV at 0 and 0.05 eV at −1.", "The following capture's numbers are only for information, and aren't settled, since one of its two states isn't counted as stable. At a charge of +1 the defect can capture a hole from the valence-band top, which frees 3.18 eV. The atoms then move, by 3.5 amu^½ Å in mass-weighted distance, and give 1.52 eV to phonons, so the emission peaks at 1.65 eV. Of that relaxation, 0.39 eV is the correction for the cell's size, mostly for the ions' polarisation beyond it. The motion and its forces are only those within the cell. By the forces that set off that motion, the phonons' mean energy is 47 meV, and so the Huang–Rhys factor is 33. That makes the band 0.63 eV wide at half its height in the cold, and 0.74 eV at 300 K. The two states' parabolas cross 0.45 eV up, which is the classical barrier to capture without light. Any error in HSE06's gap passes into these energies. This capture is at the level (+2/+1), 3.18 eV above the valence-band top and 2.25 eV below the conduction-band bottom. That isn't among the levels above, since the state at a charge of +2 misses being stable by 0.07 eV where it comes nearest. In that state, with one unpaired electron and 61% of the atoms' spin on one Pt, it has 6 O at 2.03 to 2.29 Å, where Li had 6 O at 2.05 to 2.29 Å, and lies 0.3 Å off the site.", "Where Pt has a partly filled d or f shell, its levels are less sure, since its starting structures and spins come from semilocal functionals, and a hybrid too can misplace such a shell. That near the valence-band top, and at so high a charge, (+6/+5) may not lie in the gap at all, given the error of the correction for the cell's size. At a charge of +6 the correction for the cell's size is 1.3 eV. It takes the charge as a point, and hasn't been tested here at so high a charge, so what rests on that state is less sure than usual. The search stops at a charge of +6, though the defect may have more electrons to lose. So a level may be missing where the Fermi level is low. Runs beyond it were made, but some didn't settle or moved atoms too far out for this cell.", "The charge +5 is stable by only 0.09 eV, which is within this method's error, so it may not be stable at all. In the study in r²SCAN, the last hole at a charge of +6, +5 and +4 is bound hardly more deeply, if at all, than one that traps itself in the perfect crystal, which gains 0.79 eV with its self-interaction avoided. So it may belong or pass to the host, and those charges may not be stable. In such a compound of Ta, HSE06's gap may be too wide as well as too narrow, and the levels' depths err with it.", "The search can miss holes that are trapped on separate anions, and the hybrid was given a further start for them only where its notes say so, on one choice of atoms. So a state with several holes may lie lower than any here, by some tenths of an eV or more, which would move or add levels on the valence band's side."], "on DD-RSH-CAM": ["Our DFT code then relaxed the perfect cell and eight of the defect's structures in DD-RSH-CAM, on the same lattice. The perfect cell's atoms moved by up to 0.04 Å, which gained 0.30 eV, and the defect's structures were given the same moves beforehand. The valence-band top and the gap of 6.54 eV are DD-RSH-CAM's by our DFT code for the crystal's own cell, whose atoms were relaxed likewise, but on a k-mesh and with its symmetry kept. That narrowed the gap by 0.01 eV. DD-RSH-CAM's share of exact exchange falls from 100% at short range to 22% at long range, which is the inverse of the crystal's electronic permittivity, and is half way between at 0.3 Å. Where a band edge is made of d levels whose shell isn't full, DD-RSH-CAM's gap can be far too wide: by 1 to 3 eV in the monoxides from MnO to NiO (Liu et al., 2020, J. Phys.: Condens. Matter 32, 015502). In our tests it is 0.7 eV too wide in TiO₂, whose shell is empty, and in LiCoO₂, whose cobalt has no moment, it is 6.5 eV where HSE06 gives 4.2.", "At each structure's end our DFT code searched for a lower electronic state, with the net spin free. The atoms were held in that search, so it can miss a state that is lower only once they have moved. For the states that count it found none more than 0.03 eV lower.", "With r²SCAN, VASP also relaxed the states that are stable or nearly so in a larger supercell, of 190 atoms whose images lie 13.7 Å apart, and corrected them likewise. That changed their energies by +0.19 eV at +6, +0.11 eV at +5, +0.02 eV at +4, −0.03 eV at +3, −0.02 eV at +2, +0.01 eV at +1, −0.02 eV at 0 and −0.04 eV at −1. DD-RSH-CAM wasn't run in that cell, and its energies at those charges are given the same changes. Any other charge takes the change of the nearest one that was repeated, or of that one's earlier structure where the larger cell chose another.", "As the Fermi level rises through the gap, the defect's charge goes from +6 to +5, then +4, then +3, then +2, then +1, then −1. (+6/+5) lies 1.21 eV above the valence-band top and 5.33 eV below the conduction-band bottom. (+5/+4) lies 1.22 eV above the valence-band top and 5.33 eV below the conduction-band bottom. (+4/+3) lies 1.32 eV above the valence-band top and 5.22 eV below the conduction-band bottom. (+3/+2) lies 3.90 eV above the valence-band top and 2.64 eV below the conduction-band bottom. (+2/+1) lies 3.94 eV above the valence-band top and 2.60 eV below the conduction-band bottom. (+1/−1) lies 4.33 eV above the valence-band top and 2.21 eV below the conduction-band bottom. It takes more than one electron at once (negative U), and there the charge 0 lies 0.12 eV higher.", "Counting from the valence-band top, the study from r²SCAN's energies, in HSE06's gap of 5.4 eV, has (+6/+5) at 0.44 eV; (+5/+4) at 0.60 eV; (+4/+3) at 0.82 eV; (+3/+1) at 3.24 eV; (+1/−1) at 3.42 eV. That puts (+6/+5) 5.00 eV, (+5/+4) 4.84 eV, (+4/+3) 4.62 eV, (+3/+1) 2.20 eV and (+1/−1) 2.02 eV below HSE06's conduction-band bottom.", "At a charge of +3, it has 6 O at 1.97 to 2.04 Å, where Li had 6 O at 2.06 to 2.29 Å, and lies 0.3 Å off the site. At a charge of +4, with one unpaired electron and 75% of the atoms' spin on one O, it has 6 O at 1.95 to 2.02 Å, where Li had 6 O at 2.06 to 2.29 Å, and lies 0.3 Å off the site. At a charge of +2, with one unpaired electron and 63% of the atoms' spin on one Pt, it has 6 O at 2.01 to 2.31 Å, where Li had 6 O at 2.06 to 2.29 Å, and lies 0.3 Å off the site. At a charge of +5, with two unpaired electrons and 77% of the atoms' spin on two O, it has 6 O at 1.94 to 2.01 Å, where Li had 6 O at 2.06 to 2.29 Å, and lies 0.4 Å off the site. At a charge of +1, it has 4 O at 2.05 Å, where Li had 6 O at 2.06 to 2.29 Å (of which 2 O are now 2.59 Å away), and lies 0.3 Å off the site.", "The defect's own relaxation in DD-RSH-CAM gained 0.49 eV at +6, 0.51 eV at +5, 0.40 eV at +4, 0.17 eV at +3, 0.10 eV at +2, 0.08 eV at +1, 0.09 eV at 0 and 0.12 eV at −1.", "At a charge of +2 the defect can capture a hole from the valence-band top, which frees 3.90 eV. The atoms then move, by 2.8 amu^½ Å in mass-weighted distance, and give 1.92 eV to phonons, so the emission peaks at 1.97 eV. Of that relaxation, 0.42 eV is the correction for the cell's size, mostly for the ions' polarisation beyond it. The motion and its forces are only those within the cell. By the forces that set off that motion, the phonons' mean energy is 56 meV, and so the Huang–Rhys factor is 34. That makes the band 0.77 eV wide at half its height in the cold, and 0.87 eV at 300 K. The two states' parabolas cross 0.51 eV up, which is the classical barrier to capture without light. Any error in DD-RSH-CAM's gap passes into these energies. Stiff modes rule the phonons' mean energy, so the Huang–Rhys factor is a lower bound. This isn't the light of a transition within Pt's own d or f shells, which wasn't calculated. This hybrid's light, as it's calculated here, wasn't checked against measurement.", "Where Pt has a partly filled d or f shell, its levels are less sure, since its starting structures and spins come from semilocal functionals, and a hybrid too can misplace such a shell. At a charge of +6 the correction for the cell's size is 1.2 eV. It takes the charge as a point, and hasn't been tested here at so high a charge, so what rests on that state is less sure than usual. The search stops at a charge of +6, though the defect may have more electrons to lose. So a level may be missing where the Fermi level is low. Runs beyond it were made, but some didn't settle or moved atoms too far out for this cell.", "The charges +5, +4 and +2 are stable by 0.05 eV at most, which is within this method's error, so they may not all be stable. In the study in r²SCAN, the last hole at a charge of +6, +5 and +4 is bound hardly more deeply, if at all, than one that traps itself in the perfect crystal, which gains 0.79 eV with its self-interaction avoided. So it may belong or pass to the host, and those charges may not be stable.", "The search can miss holes that are trapped on separate anions, and the hybrid was given a further start for them only where its notes say so, on one choice of atoms. So a state with several holes may lie lower than any here, by some tenths of an eV or more, which would move or add levels on the valence band's side."]}, "run_times": ["HSE06 single point, with a search for lower states, in our DFT code, 2 runs (80 atoms): 449 to 482 s each on 8 vCPUs (AMD EPYC).", "HSE06 relaxation, with a search for lower states, in our DFT code, 9 runs (80 atoms): 239 to 4,364 s each on 8 vCPUs (AMD EPYC, Intel Xeon).", "HSE06 band edges of the host in our DFT code (10 atoms): 16 s on 16 vCPUs (AMD EPYC).", "HSE06 relaxation of the host's own cell in our DFT code (10 atoms): 72 s on 8 vCPUs (Intel Xeon).", "HSE06 band edges of the host in our DFT code (10 atoms): 183 s on 8 vCPUs (Intel Xeon).", "DD-RSH-CAM single point, with a search for lower states, in our DFT code, 2 runs (80 atoms): 266 to 613 s each on 8 vCPUs (AMD EPYC).", "DD-RSH-CAM relaxation, with a search for lower states, in our DFT code, 9 runs (80 atoms): 610 to 10,970 s each on 8 vCPUs (AMD EPYC, Intel Xeon).", "DD-RSH-CAM band edges of the host in our DFT code (10 atoms): 32 s on 16 vCPUs (AMD EPYC).", "DD-RSH-CAM relaxation of the host's own cell in our DFT code (10 atoms): 115 s on 8 vCPUs (AMD EPYC).", "DD-RSH-CAM band edges of the host in our DFT code (10 atoms): 120 s on 8 vCPUs (AMD EPYC).", "HSE06 single point of a reference in our DFT code, 2 runs (1 atoms): 10 to 17 s each on 8 vCPUs (AMD EPYC).", "r²SCAN single point, with a search for lower states, in our DFT code, 7 runs (80 atoms): 51 to 493 s each on 8 vCPUs (AMD EPYC, Intel Xeon).", "r²SCAN single point of a reference in our DFT code, 2 runs (1 atoms): 3 to 5 s each on 8 vCPUs (AMD EPYC, Intel Xeon).", "G₀W₀ of the host in our DFT code (10 atoms): 8 s on 16 vCPUs (AMD EPYC).", "G₀W₀ of a doped supercell in our DFT code, 3 runs (80 atoms): 148 to 192 s each on 16 vCPUs (Intel Xeon)."]}